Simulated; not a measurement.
{"formula": "Ba2Si", "space_group": "Pnma", "property": "lattice thermal conductivity", "of": {"temperature_K": 300}, "method": {"name": "the phonons' Boltzmann equation with three-phonon, four-phonon and isotope scattering, and wave-like tunnelling between branches, on forces from r²SCAN", "program": "The DFT code, phono3py 4.13 and FourPhonon 1.3, with our own scripts for the force constants", "known_error": "In our test of r²SCAN near 300 K on 44 crystals that are bonded in three dimensions, it lay typically 13% above single crystals' measured values and 50% above polycrystals', and one in ten was off by a factor of 2."}, "notes": ["The conductivity is a mean over directions, for the perfect lattice as it is at 0 K, whether or not that survives to this temperature.", "The force constants were fitted to the forces in 118 randomly displaced supercells, without the long-range forces of Born charges, for which the crystal's gap in r²SCAN is too narrow.", "The strongest bonds set the cubic forces' share, which says little of a loosely held atom.", "The carriers' medians are weighted by the heat that each mode carries, and that of the free path needn't be the product of the other two. These medians follow whichever modes still carry the heat, so more scattering can raise them.", "Branches are counted from the lowest at each wavevector.", "The phonons' mesh has 637 wavevectors, and a listed mode's share of the heat is that of all its equivalent wavevectors together. The modes nearest Γ also stand for the longer waves that the mesh misses, so their shares, and those of the lowest frequencies, depend on the mesh.", "Tunnelling between branches is in the conductivity, and is left out of the shares of the heat and of the medians.", "The grains' walls are taken to scatter every phonon. The values by axis within one grain have the bulk crystal's tunnelling.", "An element's sites are numbered in the order in which the structure lists them.", "Wavevectors q are in the reciprocal axes of the conventional cell."], "caution": "The crystal's structure or ground state is in some doubt; see the notes after the results.", "structure": {"cell": {"a": 8.465, "b": 5.411, "c": 10.121}, "sites": [["Ba", "4c", 0.0189, 0.25, 0.1715], ["Ba", "4c", 0.1464, 0.25, 0.5835], ["Si", "4c", 0.2492, 0.25, 0.9003]], "relaxed_in": "r²SCAN", "starting_structure": "a calculated one from the Materials Project"}, "values": {"conductivity_W_per_m_K": 1.1, "conductivity_by_axis_W_per_m_K": {"a": 1.0, "b": 1.1, "c": 1.1}, "isotopically_pure_conductivity_W_per_m_K": 1.1, "conductivity_in_100_nm_grains_W_per_m_K": 0.83, "conductivity_by_axis_within_one_100_nm_grain_W_per_m_K": {"a": 0.8, "b": 0.88, "c": 0.82}, "frequency_below_which_heat_is_carried_in_100_nm_grains_cm-1": {"50%": 38, "90%": 92}, "percent_of_heat_by_the_lowest_three_branches_in_100_nm_grains": 46, "lattice_thermal_diffusivity_mm2_per_s": 1.0, "isochoric_heat_capacity_MJ_per_m3_K": 1.04, "heat_carriers": {"median_free_path_nm": 12, "median_speed_km_per_s": 1.4, "median_lifetime_ps": 9.1, "percent_of_heat_capacity_that_carries_half_the_heat": 1.9}, "frequency_below_which_heat_is_carried_cm-1": {"50%": 30, "90%": 86}, "percent_of_heat_by_frequency_cm-1": {"0 to 20": 33, "20 to 40": 29, "40 to 60": 13, "60 to 80": 13, "80 to 100": 7, "100 to 120": 0, "120 to 140": 0, "140 to 160": 1, "160 to 180": 3, "over 180": 2}, "percent_of_heat_by_branch": {"1": 17, "2": 20, "3": 20, "4": 5, "5": 3, "6": 2, "7 to 36": 33}, "modes_that_carry_the_most_heat": [{"branch": 3, "at": "q = (0, 0, 1/7)", "equivalent_wavevectors": 2, "frequency_cm-1": 15, "speed_km_per_s": 3.1, "lifetime_ps": 60, "percent_of_heat": 2.8}, {"branch": 3, "at": "q = (0, 1/13, 0)", "equivalent_wavevectors": 2, "frequency_cm-1": 14, "speed_km_per_s": 2.9, "lifetime_ps": 54, "percent_of_heat": 2.2}, {"branch": 3, "at": "q = (1/7, 1/13, 1/7)", "equivalent_wavevectors": 8, "frequency_cm-1": 26, "speed_km_per_s": 2.7, "lifetime_ps": 17, "percent_of_heat": 2.2}, {"branch": 3, "at": "q = (1/7, 0, 1/7)", "equivalent_wavevectors": 4, "frequency_cm-1": 22, "speed_km_per_s": 2.9, "lifetime_ps": 24, "percent_of_heat": 2.0}, {"branch": 1, "at": "q = (1/7, 0, 0)", "equivalent_wavevectors": 2, "frequency_cm-1": 10, "speed_km_per_s": 1.7, "lifetime_ps": 85, "percent_of_heat": 1.6}, {"branch": 3, "at": "q = (0, 1/13, 1/7)", "equivalent_wavevectors": 4, "frequency_cm-1": 19, "speed_km_per_s": 2.7, "lifetime_ps": 23, "percent_of_heat": 1.6}, {"branch": 2, "at": "q = (0, 0, 1/7)", "equivalent_wavevectors": 2, "frequency_cm-1": 8, "speed_km_per_s": 1.8, "lifetime_ps": 99, "percent_of_heat": 1.5}, {"branch": 3, "at": "q = (1/7, 0, 0)", "equivalent_wavevectors": 2, "frequency_cm-1": 16, "speed_km_per_s": 2.7, "lifetime_ps": 33, "percent_of_heat": 1.5}], "heat_capacity_weighted_anharmonic_linewidth_percent_of_frequency": 2.6, "cubic_forces_at_classical_thermal_displacements_percent_of_harmonic": 20, "four_phonon_percent_of_heat_carrying_phonons_scattering": 11, "tunnelling_percent_of_conductivity": 10}, "ground_state": {"method": "r²SCAN", "program": "dft", "energy_above_hull_meV_per_atom": 0, "magnetic_order": "none"}, "notes_on_the_results": {"notes": ["The conductivity would be 12% higher without four-phonon scattering, and unchanged in the relaxation-time approximation.", "Our own correction for the longest sound waves, which phono3py's mesh samples poorly, gives 10% of the conductivity.", "Tunnelling isn't calculated again for the mean values without four-phonon scattering, with one isotope of each element and in grains, but is held at 0.11 W/(m K).", "By the fitted force constants, the lowest optical mode at Γ is 37 cm⁻¹, moving the atoms mostly along b, with 93% of its kinetic energy on Ba (83% on Ba1 and 11% on Ba2); and the lowest mode of the waves that double the cell, at q = (0, 0, 1/2), is 23 cm⁻¹, moving the atoms mostly along b, with 93% of its kinetic energy on Ba (61% on Ba1 and 32% on Ba2). Under 40 cm⁻¹ the fit can be off by tens of cm⁻¹, and can hide a weak instability.", "A separate calculation of its harmonic spectrum, by frozen waves, found no imaginary mode at its own wavevectors.", "The remaining notes are on the crystal's structure and ground state.", "In r²SCAN, a gap as narrow as this crystal's is often half the real one, or less."]}, "run_times": {"this_property": ["Drawing of randomly displaced supercells: 2 s on 4 vCPUs (AMD EPYC).", "r²SCAN single point, 122 runs: from 13 s (36 atoms, 18 k-points) to 1.8 min (60 atoms, 32 k-points) on 16 vCPUs (AMD EPYC), summing to 73 min.", "phono3py and FourPhonon, phonon Boltzmann transport with three-phonon scattering and randomly sampled four-phonon processes, after a fit of force constants to given forces (12 atoms, 637 three-phonon q-points): 3.6 min on 16 vCPUs (AMD EPYC).", "Together these used 21 vCPU-hours."]}}